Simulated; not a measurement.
{"formula": "Ca2LaCo4Ga2", "space_group": "C2/m", "property": "electric field gradients and quadrupole couplings", "method": {"name": "r²SCAN", "program": "dft", "known_error": "In our tests on 74 crystals, none a known magnet or with a U, 83 quadrupole couplings lay typically 10% from the measured ones, but small ones can be far off, and in four salts with nearly degenerate d orbitals Fe's Mössbauer splittings were mostly 1.6 to 3 times too large."}, "notes": ["The gradients are for atoms at rest. Vzz is the tensor's principal value of largest size. A coupling is the size of eQVzz/h, for the isotope's tabulated quadrupole moment Q (Stone, IAEA, INDC(NDS)-0833, 2021). A site's number counts its element's sites in the structure's order.", "The gradients are those of the magnetic state, whose order, uneven filling of the orbitals or slight distortion can give a site a gradient or an asymmetry that the structure's symmetry forbids. Where it makes a site's atoms differ, the largest is given. An NQR line leaves out the hyperfine field of that order, which would split it.", "The remaining notes are on the crystal's structure and ground state.", "r²SCAN puts the magnetic metals Cr, Fe and Co too low in energy beside many of their compounds, so one that has been made can seem unstable, most of all where that element is among its competing phases.", "r²SCAN can give a metal moments that are too large, or that the real one lacks, and can choose the wrong order."], "caution": "Some of these results are doubtful; see the notes after them.", "structure": {"cell": {"a": 10.516, "b": 4.245, "c": 8.034, "beta": 104.36}, "sites": [["Ca", "4i", 0.3692, 0, 0.6133], ["La", "2a", 0, 0, 0], ["Co", "4i", 0.0787, 0, 0.6378], ["Co", "4i", 0.2373, 0, 0.9201], ["Ga", "4i", 0.333, 0, 0.2284]], "relaxed_in": "r²SCAN", "starting_structure": "a calculated one from the Open Quantum Materials Database"}, "values": {"sites": {"Ca": {"Vzz_1e21_V_per_m2": 2.71, "asymmetry": 0.86, "isotope": "43Ca", "quadrupole_coupling_size_MHz": 2.67, "highest_NQR_line_MHz": 0.527}, "La": {"Vzz_1e21_V_per_m2": -15.6, "asymmetry": 0.06, "isotope": "139La", "quadrupole_coupling_size_MHz": 77.5, "highest_NQR_line_MHz": 16.6}, "Co1": {"Vzz_1e21_V_per_m2": 2.71, "asymmetry": 0.62, "isotope": "59Co", "quadrupole_coupling_size_MHz": 27.5, "highest_NQR_line_MHz": 5.66}, "Co2": {"Vzz_1e21_V_per_m2": 4.85, "asymmetry": 0.23, "isotope": "59Co", "quadrupole_coupling_size_MHz": 49.3, "highest_NQR_line_MHz": 10.5}, "Ga": {"Vzz_1e21_V_per_m2": 9.09, "asymmetry": 0.49, "Vzz_axis": "at 82° to its shortest bond (to Co)", "isotope": "69Ga", "quadrupole_coupling_size_MHz": 37.6, "highest_NQR_line_MHz": 19.5}}}, "ground_state": {"method": "r²SCAN", "program": "dft", "energy_above_hull_meV_per_atom": 139, "magnetic_order": "ferromagnetic"}, "notes_on_the_results": {"notes": ["By Löwdin's projections, Ga's p orbital along the axis of Vzz holds 0.91 electrons, and the two across it 0.96 each on average. These counts move charge from anions to cations, so they compare only between sites with like neighbours, and to about 0.03 electron. In our tests an imbalance of under 0.2 electron followed the gradient poorly.", "At Ca, La, Co1 and Co2, a coarser mesh of k-points may change the gradient by up to a quarter, or by 0.04 × 10²¹ V/m² where it is small.", "Where the asymmetry is near 1, Vzz's sign and axis say little."]}, "run_times": {"this_property": ["r²SCAN single point with electric field gradients, 2 runs (9 atoms, spin-polarised): 2.1 min (1,296 k-points) and 3.3 min (2,400 k-points) on 16 vCPUs (AMD EPYC).", "r²SCAN single point (9 atoms, 576 k-points, spin-polarised): 69 s on 16 vCPUs (AMD EPYC).", "Together these used 1.8 vCPU-hours."]}}